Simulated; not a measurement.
{"formula": "ScPtAlSi", "space_group": "Cmc2_1", "property": "plasma frequency and Fermi velocity", "method": {"name": "r²SCAN", "program": "The DFT code and BoltzTraP2 26.3.1", "known_error": "In our tests on 28 metals, its plasma frequencies missed the measured ones by 13% in the median and were mostly too high, most of all in the magnets Fe and FeSn, at 1.7 and 2.6 times the measured."}, "notes": ["BoltzTraP2 interpolated the bands from 684 irreducible k-points. The sums over the Fermi surface are at 300 K, without spin–orbit coupling. The plasma frequency is Drude's, unscreened. All electrons are taken to have one mean free path λ, which isn't calculated. Correlations that make electrons heavier are left out."], "values": {"plasma_frequency_eV": 3.78, "rms_fermi_velocity_1e5_m_per_s": 6.03, "resistivity_times_mean_free_path_1e-16_ohm_m2": 22.4, "lowest_plasma_frequency_eV": 3.58, "highest_plasma_frequency_eV": 3.91, "resistivity_times_mean_free_path_along_best_axis_1e-16_ohm_m2": 20.3, "resistivity_times_mean_free_path_along_worst_axis_1e-16_ohm_m2": 26.9}, "structure": {"cell": {"a": 4.168, "b": 9.676, "c": 6.453}, "sites": [["Sc", "4a", 0, 0.0778, 0], ["Pt", "4a", 0, 0.2074, 0.4951], ["Al", "4a", 0, 0.3746, 0.1937], ["Si", "4a", 0, 0.3673, 0.7932]], "relaxed_in": "r²SCAN", "starting_structure": "a calculated one from the Open Quantum Materials Database"}, "ground_state": {"method": "r²SCAN", "program": "dft", "energy_above_hull_meV_per_atom": 89, "magnetic_order": "none"}, "notes_on_the_results": {"notes": ["The plasma frequency is 3.91 eV along c, 3.84 along b and 3.58 along a, with a root mean square of 3.78. On their own k-mesh, these sums have 0.24 states per eV and atom at the Fermi level.", "The resistivity times λ is 20.3 × 10⁻¹⁶ Ω m² along c, 21.0 along b and 26.9 along a, with a harmonic mean of 22.4."]}, "run_times": {"this_property": ["r²SCAN single point with band energies (8 atoms, 320 k-points, bands at 108 k-points): 34 s on 4 vCPUs (Intel Xeon).", "r²SCAN single point with band energies, 4 runs (8 atoms, 320 k-points): from 7 s (bands at 264 k-points) to 17 s (bands at 320 k-points) on 16 vCPUs, summing to 52 s.", "BoltzTraP2, band interpolation and Boltzmann transport, 3 runs (8 atoms, 5 bands): from 6 s (108 irreducible k-points) to 9 s (684 irreducible k-points) on 4 vCPUs (Intel Xeon), summing to 22 s.", "Together these used 18 vCPU-minutes."]}}